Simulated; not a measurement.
{"film": "CoSi", "face": "CoSi(100)", "precursor": "Co(CH2CHCH2)(CO)3", "co_reactants": ["SiHCl3", "H2"], "about": "A calculated cycle of thermal atomic layer deposition (ALD), in growth on one face of the film itself, so it says nothing of nucleation on another material. Its values are calculated, and use a measurement only where they say so. The precursor and the process may never have been tried, and volatility wasn't calculated. * marks an adsorbed species, (g) a gas and (s) a solid. Formulas show which atoms are joined, and no multiple bonds.", "caveat": "In rev-vdW-DF2's tests of this slab with Cl, CO and an adatom, a finer k-mesh than the energies' moved an energy of adsorption by up to 0.008 eV (0.5%), a wider cell (where the site was the same) by 0.005 eV (0.3%), and more held layers by 0.01 eV (0.7%), where the percentages are of those energies' mean size. The clean slab has no moment in rev-vdW-DF2, but r²SCAN+rVV10 has a magnetic state that is 20 meV an atom lower, which isn't used.", "series": ["Thermal ALD on CoSi(100) with SiHCl3 and then H2, in which the metal's precursor changes", "Thermal ALD on CoSi(100) from Co(CH2CHCH2)(CO)3, in which the co-reactant changes", "Thermal ALD from Co(CH2CHCH2)(CO)3 and SiHCl3 and then H2, in which the film or its face changes"], "conditions": "Co(CH2CHCH2)(CO)3 at 10 Pa for 2 s, then SiHCl3 at 100 Pa for 10 s, then H2 at 100 Pa for 10 s, each followed by 5 s in vacuum.", "method": {"slab": "The slab was cut from the crystal at rev-vdW-DF2's lattice (a = 4.419 Å), and is 7.5 Å thick, with its lowest 50% of atoms held and Co and Si outermost. In rev-vdW-DF2 it had the lowest surface energy, by only 1 to 3%, of 29 endings of 6 low-index faces that aren't polar, each in its smallest cell, at chemical potentials midway between those of the film's equilibria with its two neighbouring solids.", "dft": "Plane-wave PAW DFT in our DFT code. Each adsorbed fragment and each step was calculated alone on a slab about 11 to 14 Å wide. Learned potentials proposed poses and paths, and rev-vdW-DF2 gave the structures and the adsorbates' harmonic vibrations. r²SCAN+rVV10, optB88-vdW and RPBE are single points on those. optB88-vdW is close kin to rev-vdW-DF2, so their agreement shows little. RPBE has no dispersion, and can leave a molecule unbound on those structures, which acts as a false barrier to its landing, so its kinetics means little for bulky precursors. r²SCAN+rVV10 would make this slab a magnet, so for states with a moment it ran without spin, and rev-vdW-DF2's change with spin was added. ", "network": "The steps were listed by rule: the loss of each ligand, the scissions of small fragments, chosen transfers of H and of ligands, and the ways to volatile products. A step outside that list may be faster. A metal complex or silane that any of our cycles doses is taken only in the pose in which it lands, even where a step makes it on the face. Some have a form that is lower by 0.2 to about 2 eV, so such a step can be far too slow. A larger ligand breaks down only by the one or two routes that a rough search with the learned potential PET-MAD found easiest, and takes H in one order. That choice matters: for one Ru precursor, adding other cycles' carbon fragments cut the growth 7 to 600 times, and the precursor's own deposition thousands of times.", "rates": "Harmonic transition-state theory, on the adsorbates' own modes less a saddle's lowest, with those under 50 cm⁻¹ raised to that, and ideal gases with their full entropy. There's no tunnelling, and equivalent paths count once. Diffusion and a molecule's landing in its adsorbed state are assumed to have no barrier. An atom joins or leaves a solid, with no barrier, as a bare adatom. On a flat face a lone one usually lies well above the solid, so the last ligand may leave more easily at a real step or island. A metal atom can also do so with one of the face's O, as at a kink, and in a further run with one halogen. Either can give etching, which may or may not be real. Where DFT's layers of a compound film's own elements, or of Al or Zn, gather into islands, atoms also pass straight between those and the solids, which can speed etching as well as growth, though a step's values are a lone adatom's. Other atoms first have to leave theirs.", "simulation": "Our own mean-field rate equations, with 15 sites a nm² and nothing fitted to measurements, ran from the clean face for up to 100 cycles. Residues can go on building up for thousands, so even a growth that isn't marked as still changing may later fall, or stop. By-products never return, one with a metal, Si or B but no C or H leaves no faster than its vapour pressure in that functional allows (where it isn't also a reactant, and the calculated solids and 100 Pa of O2 can make it up; RPBE's is often many powers of ten above the others', and can give false etching), and the face keeps its structure. In a cycle, residues stay on top and block the face, and a solid that their chemical potentials favour is only noted. The precursor was also run by itself, on the steps that all its cycles on this face share, and once more with its metal's carbides, nitrides, oxides and phosphides free to grow and one atomic layer of the film within reach. Any carbon of its own can also become graphite, with no barrier, in a third such run, and in no other. In those three its own O, and its N except on a nitride, are crowded as its other fragments are. No other solid has a surface of its own, so the model can miss the growth of an oxide that ends a real window. The cycles ended sooner only where they repeated exactly, or were very slow to integrate. Any others are marked as still changing if their deposit varied by over 5% plus 0.005 atoms a nm² in the last 30, unless they swing. A swing's mean can depend on the time steps. The metal and each calculated compound of the film's two elements can grow, with no barrier to nucleation or to mixing, though a bare metal atom reaches a compound only through its pure solid, and one atomic layer of the earlier film can react in each cycle, or in the whole of a reactant's run by itself. Many windows rest on that depth. Si or B that nothing takes up stays adsorbed, so its dose limits itself by assumption. Bare foreign adatoms that are under 1e-20 a site name no solid, unless the face also holds islands of them, or bare carbon chains.", "crowding": "A fragment's binding weakens as in DFT's layers of it, or of one with the same two or more atoms other than H, and steeply beyond the densest, which a small cell can make too sharp for a large ligand. Any other, and NH3, is raised by the layer's spreading pressure times its van der Waals footprint, and if it's volatile by at most its binding. Any attraction in DFT's layers is left out, unless single atoms gather into islands. A gas with a calculated vapour pressure counts as volatile above 1e-4 Pa, a sharp switch that can itself start or stop the growth. Only this cycle's own layers lend their curves, so another cycle on this face may crowd the same fragment differently. A molecule that may lie on top of the layer takes almost no room, so one that evaporates slowly can pile up past a layer. A metal complex's saddle is raised as its reactants are, and any other by the mean of its two sides. There are no hydrogen bonds between unlike species, so NH3 and H2O are hindered too much. In 5678 of our rev-vdW-DF2 calculations of a fragment or a saddle in a layer of another, made after this rule was chosen, the mean rise was 0.52 eV, and 0.80 eV by this rule, whose mean error was 0.50 eV (77% of the rises' mean size). 40% of those layers were of O, CO, Cl or F, and 75% on pure metals. A full layer can jam, since a step's products need their whole size in it, which can give a false lack of growth. Growth can be very sensitive to those sizes: making one residue 7% smaller cut one cycle's a hundredfold, and giving fragments that differ only in H their own sizes, in place of one, moved some onsets by over 200 K, in several functionals alike. The model also assumes that H crowds only H, that bare metal atoms crowd only each other, that a co-reactant's own O, N, halogen, Si, B, Al or Zn species crowd only each other (but for O beside a halide or oxide precursor), and that all the rest crowd each other. In DFT's layers those groups do crowd each other. The assumption stands in for a real layer's defects and for reactions on top of it, so the groups' amounts can add up to more than a real face holds. One further run has a single group. Where a layer was calculated in two cells, and its lone fragment binds more strongly in the wider one than in the narrower, that gain is left out, as is any smaller repulsion."}, "checks_against_measurements": ["This model missed our pass mark against published processes (70% of each outcome right, and temperatures within 50 K, better than guessing their median and 75% in order). So did an earlier version, whose cases guided its changes. It ran at its own doses, on flat faces, and is fitted to no case, but wasn't built blind to any. Growth counted, self-limited or not, at any temperature that the paper tried, unless one foreign solid stayed favoured. The figures are rev-vdW-DF2's. Its new cases are too few for a pass. Of 6 processes that grew the metal, it grew it in 3, but all of those are just old cases with one more dose. In 6 that grew an oxide or a nitride, it grew no metal, but nothing else either. For 7 precursors, its temperatures of decomposition were a mean 219 K from the published ones (42% of the absolute temperature; +162 K with its sign), or 120 K (23%; +40 K) if their carbon can become graphite, against 85 K for guessing their median. Many of the published ones are only upper bounds, and one is disputed. On the old cases, which are no test of the changes, it grew the metal in 19 of the 24 that did (RPBE in 4, and rev-vdW-DF2 in 2 if every adsorbate crowds every other), and wrongly in 3 of the 11 that didn't. It was off by 78 K (16%; +58 K) in 18 lowest reported temperatures of growth, against 47 K for guessing, and by 267 K (50%; +255 K) in 8 of decomposition, or 126 K (24%; +37 K) with graphite, against 86 K. Temperatures outside 50 to 650 °C count as those ends, and without graphite 9 of the 15 precursors didn't decompose below 650 °C. Most of the processes that grew the metal burn the ligands of Ru, Rh or Ir, and none confirms the model's growth from a chloride, or of a silicide or an aluminide.", "Against the tabulated enthalpies of 26 whole reactions of 12 precursors (halides, carbonyls and RuO₄), for each molecule of precursor, the mean absolute error was 1.57 eV (47% of the mean size) in rev-vdW-DF2, 1.59 (47%) in r²SCAN+rVV10, 1.94 (57%) in optB88-vdW and 1.76 (52%) in RPBE. Every one was too far uphill in every method, so the methods' spread doesn't show this error. VASP repeated three of them in all but RPBE, and was a further 0.05 to 0.36 eV uphill (2% to 13% of the error). In rev-vdW-DF2, 93 differences between them of over 0.3 eV (5.1 on average) were 15% off, and 95% had the right sign. So rev-vdW-DF2 missed our pass mark (0.5 eV and 15%). For 3 that burn two precursors' ligands, the mean absolute error was 5.53 eV (8.9% of the mean size) in rev-vdW-DF2, 4.46 (7.1%) in r²SCAN+rVV10, 5.67 (9.1%) in optB88-vdW and 4.88 (7.8%) in RPBE. So rev-vdW-DF2 missed our pass mark (the same).", "Against 15 barriers of small molecules on Ru, Rh, Ir and NiAl, derived from measurements (three are those of functionals that match molecular beams, one of them RPBE), the mean absolute error was 0.41 eV (46% of the mean size) in rev-vdW-DF2, 0.50 (55%) in r²SCAN+rVV10, 0.35 (39%) in optB88-vdW and 0.16 (18%) in RPBE. On average rev-vdW-DF2 put the 7 from the gas 0.56 eV (77%) too low, the 5 splittings on the surface 0.29 eV (31%) too low and the 3 recombinations 0.28 eV (22%) too high. In rev-vdW-DF2, 29 differences between them of over 0.2 eV (0.87 on average) were 58% off, and 86% had the right sign. So rev-vdW-DF2 missed our pass mark (0.2 eV and 25%, with differences under 50% off and 85% right in sign). RPBE met it. Trends between faces are barely tested. No measured case had a halogen, a precursor or a large ligand, or was on Mo or a silicide.", "Against 9 binding energies of H, O and small molecules on Ru, Rh and Ir, derived from measurements, the mean absolute error was 0.33 eV (29% of the mean size) in rev-vdW-DF2, 0.49 (43%) in r²SCAN+rVV10, 0.33 (29%) in optB88-vdW and 0.29 (25%) in RPBE. In rev-vdW-DF2, all of them were too strong. RPBE's error is mostly that of NH₃ and two alkanes, which it binds too weakly or not at all. In rev-vdW-DF2, 7 differences between them of over 0.2 eV (0.61 on average) were 25% off, and 100% had the right sign. So rev-vdW-DF2 missed our pass mark (0.2 eV and 25%, with differences under 50% off and 85% right in sign). Trends between faces are barely tested. No measured case had a halogen, a precursor or a large ligand, or was on Mo or a compound."], "this_network": {"fragments": 75, "steps": {"with a saddle": 109, "with no saddle on their lowest proposed path": 5, "with an estimated top": 1, "dropped, since a fragment of theirs falls apart by itself": 1}, "layers": 17}, "how_steps_are_given": "All are for the bare face, and count from reactants that lie apart, so crowding changes them. A rate is the constant times each reactant's coverage, and a landing's is for one site at its dose's pressure. The bonds and the prefactor are rev-vdW-DF2's, and the prefactor goes with the electronic barrier at 300 °C. The lists of fastest steps rank only scissions, chosen transfers and desorption, and not additions or most other reverse steps, which may be faster.", "cycle": {"simulation": "rev-vdW-DF2's at 275 °C", "outcome": "self-limited growth; a dose converts or removes nearly all of the main solid within reach, so the amounts may depend on that assumed depth", "its last cycle's balance for each Co atom, to two figures, without traces but with side reactions, which an endless supply of gas can make huge": "Co(CH2CHCH2)(CO)3(g) + 12 SiHCl3(g) → CoSi(s) + 5.4 SiCl4(g) + 0.11 CH3CHCH2(g) + 5.8 SiCl2(g) + 0.83 C2H4(g) + 0.49 C2H2(g) + 3 CO(g) + 4.4 H2(g) + 3.4 HCl(g)", "route": "One closed route along that cycle's net flows, for one unit of CoSi. Others run beside it, so its net reaction needn't be the balance.", "net": {"reaction": "Co(CH2CHCH2)(CO)3(g) + 2 SiHCl3(g) + 1/2 H2(g) → CoSi(s) + SiCl4(g) + 3/2 C2H4(g) + 3 CO(g) + 2 HCl(g)", "electronic energy, and free energy at 200, 300 and 400 °C with each gas at 1 bar, in eV": {"rev-vdW-DF2": [3.02, 0.24, -0.3, -0.83], "r²SCAN+rVV10": [3.26, 0.48, -0.07, -0.6], "optB88-vdW": [3.22, 0.43, -0.11, -0.64], "RPBE": [2.6, -0.19, -0.73, -1.26]}, "agreement": "The functionals agree on the sign at 300 °C, where they differ by up to 0.66 eV, or 218% of its mean size.", "by_other_methods": {"about": "Enthalpy at 298 K, partly from measurement. The gases and the solid's free atoms are in each method, in Gaussians, with rev-vdW-DF2's vibrations. The atoms condense by their elements' measured enthalpies of sublimation (CRC Handbook, 2000), and a compound forms from its elements in rev-vdW-DF2. It has no spin–orbit coupling, whose lowering of a heavy atom would put deposition further downhill. No rate or simulation uses it. Against the tabulated enthalpies of 12 reductions of gaseous halides and oxides by H₂, the mean absolute error was 0.46 eV (20% of the mean size) in ωB97M-V, 0.55 (23%) in ωB97M(2) and 0.35 (15%) in CCSD(T). So ωB97M-V missed our pass mark (0.5 eV and 15%). On the 26 reactions by which the slabs' methods were checked, the mean absolute error was 0.72 eV (21% of the mean size) in ωB97M-V, 0.85 (25%) in ωB97M(2) and 0.32 (9.4%) in CCSD(T). On the 3 that burn ligands, the mean absolute error was 1.68 eV (2.7% of the mean size) in ωB97M-V, 1.68 (2.7%) in ωB97M(2) and 0.32 (2.1%) in CCSD(T) (on the 1 that gave a value). No scored case had Rh or Ir. The double hybrid ωB97M(2) can break down on Ni and Co complexes: it gives 4.0 eV for Ni(CO)4 → Ni + 4 CO, over twice CCSD(T)'s 1.9. No scored case had Co.", "enthalpy_at_25_°C_eV": {"ωB97M-V": 0.52, "ωB97M(2)": 4.23}}}, "doses": [{"dose": "Co(CH2CHCH2)(CO)3", "sum": "CoSi(s) + Co(CH2CHCH2)(CO)3(g) → Co2Si(s) + 1/2 C2H4(g) + 3 CO(g) + 3/2 H2(g) + C2*", "steps": [{"step": "Co(CH2CHCH2)(CO)3(g) → Co(CH2CHCH2)(CO)3*", "rev-vdW-DF2": [-2.01, 0.0, 3.8, 3.7, 3.7], "r²SCAN+rVV10": [-2.34, 0.0, 3.8, 3.7, 3.7], "optB88-vdW": [-1.94, 0.0, 3.8, 3.7, 3.7], "RPBE": [-0.17, 0.0, -1.5, -1.6, -1.7]}, {"step": "Co(CH2CHCH2)(CO)3* → Co(CH2CHCH2)(CO)2* + CO*", "rev-vdW-DF2": [-1.94, 0.36, 9.9, 10.6, 11.1], "r²SCAN+rVV10": [-1.96, 9.3, 10.1, 10.7], "optB88-vdW": [-1.92, 0.27, 10.8, 11.4, 11.7], "RPBE": [-2.08, 0.05, 13.0, 13.1, 13.1], "bonds_at_the_saddle": "Co–C 3.15 Å", "log10_prefactor": 13.7}, {"step": "Co(CH2CHCH2)(CO)2* → Co(CH2CHCH2)(CO)* + CO*", "rev-vdW-DF2": [-0.62, 0.22, 10.4, 10.9, 11.2], "r²SCAN+rVV10": [-0.71, 0.22, 10.4, 10.9, 11.2], "optB88-vdW": [-0.57, 0.22, 10.5, 10.9, 11.2], "RPBE": [-0.75, 0.13, 11.5, 11.7, 11.9], "bonds_at_the_saddle": "Co–C 2.35 Å", "log10_prefactor": 12.9}, {"step": "Co(CH2CHCH2)(CO)* → Co(CO)* + CH2CHCH2*", "rev-vdW-DF2": [0.38, 1.03, 2.4, 4.4, 5.8], "r²SCAN+rVV10": [0.42, 0.6, 2.9, 4.5], "optB88-vdW": [0.32, 0.9, 3.7, 5.4, 6.7], "RPBE": [0.25, 0.81, 4.7, 6.3, 7.4], "bonds_at_the_saddle": "Co–C 3.09 Å", "log10_prefactor": 13.4}, {"step": "CH2CHCH2* → CH2CHCH* + H*", "rev-vdW-DF2": [0.49, 1.27, 2.0, 4.1, 5.6], "r²SCAN+rVV10": [0.47, 1.38, 0.8, 3.2, 4.8], "optB88-vdW": [0.54, 1.29, 1.8, 4.0, 5.5], "RPBE": [0.59, 1.33, 1.4, 3.6, 5.2], "bonds_at_the_saddle": "C–H 1.84 Å", "log10_prefactor": 15.3}, {"step": "CH2CHCH* → CH2CHC* + H*", "rev-vdW-DF2": [0.43, 0.91, 4.9, 6.4, 7.4], "r²SCAN+rVV10": [0.45, 0.98, 4.2, 5.8, 6.9], "optB88-vdW": [0.96, 4.4, 5.9, 7.1], "RPBE": [0.59, 1.1, 2.9, 4.7, 6.0], "bonds_at_the_saddle": "C–H 1.56 Å", "log10_prefactor": 14.4}, {"step": "CH2CHC* → CHC* + CH2*", "rev-vdW-DF2": [0.9, 1.49, -2.0, 0.6, 2.5], "r²SCAN+rVV10": [0.89, 1.48, -1.9, 0.7, 2.5], "optB88-vdW": [0.83, 1.53, -2.4, 0.3, 2.2], "RPBE": [1.53, -2.4, 0.3, 2.2], "bonds_at_the_saddle": "C–C 2.14 Å", "log10_prefactor": 13.7}, {"step": "Co(CO)* → Co* + CO*", "note": "Its lowest proposed path had no saddle. Any further barrier is the height of a pose on that path over the lowest one.", "rev-vdW-DF2": [0.09, 7.7, 8.4, 9.0], "r²SCAN+rVV10": [0.37, 8.2, 8.9, 9.3], "optB88-vdW": [0.06, 0.39, 7.9, 8.6, 9.1], "RPBE": [-0.01, 7.2, 8.1, 8.7], "log10_prefactor": 12.1}, {"step": "CHC* → C2* + H*", "rev-vdW-DF2": [0.45, 0.83, 5.3, 6.6, 7.5], "r²SCAN+rVV10": [0.34, 0.72, 6.4, 7.6, 8.4], "optB88-vdW": [0.58, 1.0, 3.5, 5.1, 6.3], "RPBE": [0.64, 1.08, 2.6, 4.4, 5.7], "bonds_at_the_saddle": "C–H 1.66 Å", "log10_prefactor": 13.9}, {"step": "CO* → CO(g)", "times": "3", "rev-vdW-DF2": [2.08, 2.08, -5.6, -1.9, 0.6], "r²SCAN+rVV10": [2.26, 2.26, -7.5, -3.5, -0.7], "optB88-vdW": [2.04, 2.04, -5.2, -1.6, 0.9], "RPBE": [1.72, 1.72, -1.7, 1.3, 3.4], "log10_prefactor": 16.4}, {"step": "2 CH2* → C2H4*", "times": "1/2", "rev-vdW-DF2": [-0.65, 0.44, 8.0, 8.8, 9.4], "r²SCAN+rVV10": [-0.63, 0.47, 7.7, 8.6, 9.2], "optB88-vdW": [-0.61, 0.5, 7.3, 8.3, 9.0], "RPBE": [-0.7, 0.47, 7.6, 8.5, 9.2], "bonds_at_the_saddle": "C–C 2.05 Å", "log10_prefactor": 12.7}, {"step": "C2H4* → C2H4(g)", "times": "1/2", "rev-vdW-DF2": [1.32, 1.32, 2.9, 5.2, 6.8], "r²SCAN+rVV10": [1.47, 1.47, 1.4, 3.9, 5.7], "optB88-vdW": [1.27, 1.27, 3.5, 5.7, 7.2], "RPBE": [0.69, 0.69, 9.6, 10.8, 11.5], "log10_prefactor": 16.8}, {"step": "2 H* → H2*", "times": "3/2", "rev-vdW-DF2": [-0.21, 0.22, 11.6, 12.0, 12.3], "r²SCAN+rVV10": [-0.26, 0.16, 12.2, 12.5, 12.7], "optB88-vdW": [-0.2, 0.26, 11.1, 11.6, 11.9], "RPBE": [-0.21, 0.26, 11.1, 11.6, 11.9], "bonds_at_the_saddle": "H–H 1.97 Å", "log10_prefactor": 13.9}, {"step": "H2* → H2(g)", "times": "3/2", "rev-vdW-DF2": [0.66, 0.66, 8.5, 9.6, 10.3], "r²SCAN+rVV10": [0.83, 0.83, 6.6, 8.0, 9.0], "optB88-vdW": [0.59, 0.59, 9.2, 10.2, 10.8], "RPBE": [0.44, 0.44, 10.8, 11.5, 11.9], "log10_prefactor": 15.3}, {"step": "Co* → Co(s)", "note": "r²SCAN+rVV10's energy is left out, since the adatom's borrowed change with spin wouldn't cancel against the solid's own. That functional's simulation still uses it.", "reaction_energy_eV": {"rev-vdW-DF2": -1.12, "optB88-vdW": -1.08, "RPBE": -0.96}}, {"step": "2 CoSi(s) → Co2Si(s) + Si*", "reaction_energy_eV": {"rev-vdW-DF2": 0.94, "r²SCAN+rVV10": 0.9, "optB88-vdW": 0.84, "RPBE": 0.96}}, {"step": "Co(s) + Si* → CoSi(s)", "reaction_energy_eV": {"rev-vdW-DF2": -1.09, "r²SCAN+rVV10": -0.94, "optB88-vdW": -1.0, "RPBE": -1.05}}]}, {"dose": "SiHCl3", "sum": "Co2Si(s) + 2 SiHCl3(g) → 2 CoSi(s) + SiCl4(g) + 2 HCl(g)", "steps": [{"step": "SiHCl3(g) → SiHCl3*", "times": "2", "rev-vdW-DF2": [0.0, 4.8, 4.8, 4.8], "r²SCAN+rVV10": [-1.27, 0.0, 4.8, 4.8, 4.8], "optB88-vdW": [0.0, 4.8, 4.8, 4.8], "RPBE": [0.01, 0.01, 0.4, 0.7, 0.9]}, {"step": "SiHCl3* → SiCl3* + H*", "times": "2", "note": "In DFT further bonds parted beyond its top.", "rev-vdW-DF2": [0.01, 13.0, 13.0, 13.0], "r²SCAN+rVV10": [-0.49, 0.0, 13.0, 13.1, 13.1], "optB88-vdW": [-0.45, 0.15, 11.6, 11.9, 12.0], "RPBE": [-0.65, 0.04, 12.9, 12.9, 12.9], "bonds_at_the_saddle": "Si–H 2.49 Å", "log10_prefactor": 13.2}, {"step": "SiCl3* → SiCl2* + Cl*", "rev-vdW-DF2": [0.05, 11.6, 11.9, 12.0], "r²SCAN+rVV10": [-0.08, 0.09, 11.9, 12.1, 12.2], "optB88-vdW": [0.19, 0.19, 11.1, 11.5, 11.9], "RPBE": [0.22, 0.22, 10.8, 11.3, 11.6], "bonds_at_the_saddle": "Cl–Si 2.69 Å", "log10_prefactor": 12.9}, {"step": "SiCl2* → SiCl* + Cl*", "rev-vdW-DF2": [-0.06, 0.23, 10.1, 10.5, 10.8], "r²SCAN+rVV10": [0.01, 0.23, 10.1, 10.5, 10.8], "optB88-vdW": [-0.06, 0.22, 10.2, 10.6, 10.9], "RPBE": [-0.01, 0.19, 10.5, 10.8, 11.1], "bonds_at_the_saddle": "Cl–Si 3.58 Å", "log10_prefactor": 12.5}, {"step": "SiCl* → Cl* + Si*", "rev-vdW-DF2": [0.03, 0.09, 11.6, 11.8, 11.9], "r²SCAN+rVV10": [-0.03, 0.1, 11.5, 11.7, 11.8], "optB88-vdW": [0.04, 0.09, 11.7, 11.8, 11.9], "RPBE": [-0.03, 0.09, 11.7, 11.8, 11.9], "bonds_at_the_saddle": "Si–Cl 3.07 Å", "log10_prefactor": 12.6}, {"step": "SiCl3* + Cl* → SiCl4*", "rev-vdW-DF2": [1.24, 1.76, -6.1, -2.8, -0.5], "r²SCAN+rVV10": [1.22, 1.86, -7.1, -3.7], "optB88-vdW": [1.18, 1.75, -5.9, -2.7, -0.4], "RPBE": [0.98, 1.8, -6.5, -3.2, -0.8], "bonds_at_the_saddle": "Si–Cl 2.10 Å", "log10_prefactor": 12.7}, {"step": "SiCl4* → SiCl4(g)", "rev-vdW-DF2": [0.63, 0.63, 9.9, 10.9, 11.5], "r²SCAN+rVV10": [0.74, 0.74, 8.7, 9.9, 10.7], "optB88-vdW": [0.71, 0.71, 9.0, 10.2, 10.9], "RPBE": [-0.26, 0.0, 13.0, 13.1, 13.1], "log10_prefactor": 16.4}, {"step": "Co2Si(s) + Si* → 2 CoSi(s)", "reaction_energy_eV": {"rev-vdW-DF2": -0.94, "r²SCAN+rVV10": -0.9, "optB88-vdW": -0.84, "RPBE": -0.96}}, {"step": "Cl* + H* → HCl*", "times": "2", "rev-vdW-DF2": [0.93, 1.02, 3.5, 5.3, 6.6], "r²SCAN+rVV10": [0.99, 1.09, 2.8, 4.8, 6.1], "optB88-vdW": [0.93, 1.06, 3.1, 5.0, 6.3], "RPBE": [0.89, 1.0, 3.7, 5.5, 6.8], "bonds_at_the_saddle": "Cl–H 1.53 Å", "log10_prefactor": 14.3}, {"step": "HCl* → HCl(g)", "times": "2", "rev-vdW-DF2": [0.47, 0.47, 10.0, 10.7, 11.2], "r²SCAN+rVV10": [0.57, 0.57, 8.9, 9.8, 10.4], "optB88-vdW": [0.47, 0.47, 10.0, 10.7, 11.2], "RPBE": [0.04, 0.04, 13.0, 13.1, 13.1], "log10_prefactor": 14.8}]}, {"dose": "H2", "sum": "2 H2(g) + C2* → C2H4(g)", "steps": [{"step": "H2(g) → H2*", "times": "2", "rev-vdW-DF2": [-0.66, 0.0, 5.8, 5.7, 5.7], "r²SCAN+rVV10": [-0.83, 0.0, 5.8, 5.7, 5.7], "optB88-vdW": [-0.59, 0.0, 5.8, 5.7, 5.7], "RPBE": [-0.44, 0.0, 5.8, 5.7, 5.7]}, {"step": "H2* → 2 H*", "times": "2", "rev-vdW-DF2": [0.21, 0.43, 9.6, 10.2, 10.7], "r²SCAN+rVV10": [0.26, 0.42, 9.6, 10.3, 10.7], "optB88-vdW": [0.2, 9.2, 9.9, 10.4], "RPBE": [0.21, 0.47, 9.1, 9.8, 10.4], "bonds_at_the_saddle": "H–H 1.97 Å", "log10_prefactor": 14.0}, {"step": "C2* + H* → CHC*", "rev-vdW-DF2": [-0.45, 0.38, 9.4, 10.1, 10.6], "r²SCAN+rVV10": [-0.34, 0.38, 9.4, 10.1, 10.6], "optB88-vdW": [-0.58, 0.42, 9.0, 9.8, 10.3], "RPBE": [-0.64, 0.43, 8.8, 9.6, 10.2], "bonds_at_the_saddle": "C–H 1.66 Å", "log10_prefactor": 13.4}, {"step": "CHC* + H* → CH2C*", "rev-vdW-DF2": [-0.65, 0.19, 10.5, 10.8, 11.0], "r²SCAN+rVV10": [-0.64, 0.22, 10.1, 10.5, 10.8], "optB88-vdW": [-0.62, 0.3, 9.2, 9.8, 10.2], "RPBE": [-0.52, 0.48, 7.3, 8.2, 8.8], "bonds_at_the_saddle": "C–H 1.78 Å", "log10_prefactor": 12.4}, {"step": "CH2C* + H* → CH2CH*", "rev-vdW-DF2": [-0.77, 0.42, 8.6, 9.4, 9.9], "r²SCAN+rVV10": [-0.78, 0.42, 8.5, 9.3, 9.9], "optB88-vdW": [-0.82, 0.45, 8.2, 9.1, 9.7], "RPBE": [-0.9, 0.48, 8.0, 8.9, 9.5], "bonds_at_the_saddle": "C–H 1.71 Å", "log10_prefactor": 13.0}, {"step": "CH2CH* + H* → CH3CH*", "rev-vdW-DF2": [0.1, 0.36, 9.3, 10.0, 10.5], "r²SCAN+rVV10": [0.05, 0.33, 9.6, 10.3, 10.7], "optB88-vdW": [0.4, 8.9, 9.7, 10.2], "RPBE": [0.06, 0.36, 9.3, 10.0, 10.5], "bonds_at_the_saddle": "C–H 1.78 Å", "log10_prefactor": 13.2}, {"step": "CH3CH* + H* → C2H5*", "rev-vdW-DF2": [-0.31, 0.17, 11.5, 11.9, 12.2], "r²SCAN+rVV10": [-0.25, 0.26, 10.5, 11.1, 11.5], "optB88-vdW": [-0.38, 0.13, 12.0, 12.3, 12.5], "RPBE": [0.08, 12.4, 12.7, 12.9], "bonds_at_the_saddle": "C–H 1.83 Å", "log10_prefactor": 13.4}, {"step": "C2H5* → C2H4* + H*", "rev-vdW-DF2": [0.06, 0.64, 7.1, 8.2, 8.9], "r²SCAN+rVV10": [0.11, 0.7, 6.6, 7.7, 8.5], "optB88-vdW": [0.1, 0.75, 6.0, 7.3, 8.1], "RPBE": [0.14, 0.76, 5.9, 7.2, 8.1], "bonds_at_the_saddle": "C–H 1.53 Å", "log10_prefactor": 13.8}, {"step": "C2H4* → C2H4(g)", "values": "as above"}]}]}, "competing_reactions": {"fastest_steps_of_each_reactant_and_ligand": {"Co(CH2CHCH2)(CO)3*": [{"step": "Co(CH2CHCH2)(CO)3* → Co(CH2CHCH2)(CO)2* + CO*", "values": "as above"}, {"step": "Co(CH2CHCH2)(CO)3* → Co(CH2CHCH)(CO)3* + H*", "rev-vdW-DF2": [-0.29, 0.55, 9.0, 9.9, 10.5], "r²SCAN+rVV10": [-0.31, 0.59, 8.7, 9.6, 10.3], "optB88-vdW": [-0.21, 0.54, 9.1, 10.0, 10.6], "RPBE": [-0.19, 0.28, 11.9, 12.3, 12.5], "bonds_at_the_saddle": "C–H 1.54 Å", "log10_prefactor": 14.8}, {"step": "Co(CH2CHCH2)(CO)3* + H* → Co(CO)3* + CH3CHCH2*", "note": "Its top is the highest of several saddles.", "rev-vdW-DF2": [-1.77, 0.81, 5.2, 6.8, 7.9], "r²SCAN+rVV10": [-1.74, 0.96, 3.7, 5.5, 6.8], "optB88-vdW": [-1.8, 0.76, 5.7, 7.2, 8.2], "RPBE": [-2.16, 0.65, 7.0, 8.2, 9.1], "bonds_at_the_saddle": "Co–C 2.06 Å, C–H 1.73 Å", "log10_prefactor": 13.9}, {"step": "Co(CH2CHCH2)(CO)3* → Co(CH2CHCH2)(CO)3(g)", "rev-vdW-DF2": [2.01, 2.01, -1.3, 2.3, 4.8], "r²SCAN+rVV10": [2.34, 2.34, -4.9, -0.6, 2.3], "optB88-vdW": [1.94, 1.94, -0.7, 2.9, 5.3], "RPBE": [0.17, 0.17, 13.0, 13.1, 13.1], "log10_prefactor": 20.0}], "SiHCl3*": [{"step": "SiHCl3* → SiCl3* + H*", "values": "as above"}, {"step": "SiHCl3* → SiHCl2* + Cl*", "rev-vdW-DF2": [11.7, 11.9, 12.0], "r²SCAN+rVV10": [-0.89, 0.0, 13.0, 13.0, 12.9], "optB88-vdW": [-0.51, 0.22, 10.7, 11.0, 11.3], "RPBE": [-0.68, 0.11, 11.8, 12.0, 12.1], "bonds_at_the_saddle": "Si–Cl 2.95 Å", "log10_prefactor": 12.9}, {"step": "SiHCl3* → SiHCl3(g)", "rev-vdW-DF2": [4.6, 6.6, 8.0], "r²SCAN+rVV10": [1.27, 1.27, 3.8, 6.0, 7.5], "optB88-vdW": [4.6, 6.6, 8.0], "RPBE": [-0.01, 0.0, 13.0, 13.1, 13.1], "log10_prefactor": 17.1}], "H2*": [{"step": "H2* → 2 H*", "values": "as above"}, {"step": "H2* → H2(g)", "values": "as above"}], "CH2CHCH2*": [{"step": "CH2CHCH2* → CH2CHCH* + H*", "values": "as above"}, {"step": "CH2CHCH2* → CH2CH* + CH2*", "rev-vdW-DF2": [0.4, 1.16, 1.6, 3.6, 5.0], "r²SCAN+rVV10": [0.39, 1.17, 1.4, 3.5, 4.9], "optB88-vdW": [0.4, 3.3, 4.8], "RPBE": [0.43, 1.1, 3.2, 4.7], "bonds_at_the_saddle": "C–C 2.31 Å", "log10_prefactor": 13.8}], "CO*": [{"step": "CO* → CO(g)", "values": "as above"}, {"step": "CO* → C* + O*", "rev-vdW-DF2": [1.45, 2.74, -16.5, -11.6, -8.1], "r²SCAN+rVV10": [1.52, 2.84, -17.6, -12.5, -8.9], "optB88-vdW": [1.36, 2.79, -17.1, -12.0, -8.5], "RPBE": [2.04, 3.03, -19.7, -14.2, -10.3], "bonds_at_the_saddle": "C–O 1.86 Å", "log10_prefactor": 12.5}]}, "the_precursor_alone": {"gases_given_off_less_taken_up_per_nm2": {"CO(g)": 29, "H2(g)": 16, "Co(CH2CHCH2)(CO)3(g)": -9.6, "C2H2(g)": 7.1, "C2H4(g)": 0.24, "CH3CHCH2(g)": 0.13}, "left_on_each_nm2": {"C2*": 6.8}, "one_of_its_routes": "Co(CH2CHCH2)(CO)3(g) → Co(s) + 3/2 C2H2(g) + 3 CO(g) + H2(g)", "steps": [{"step": "Co(CH2CHCH2)(CO)3(g) → Co(CH2CHCH2)(CO)3*", "values": "as above"}, {"step": "Co(CH2CHCH2)(CO)3* → Co(CH2CHCH2)(CO)2* + CO*", "values": "as above"}, {"step": "Co(CH2CHCH2)(CO)2* → Co(CH2CHCH2)(CO)* + CO*", "values": "as above"}, {"step": "Co(CH2CHCH2)(CO)* → Co(CH2CHCH2)* + CO*", "rev-vdW-DF2": [0.35, 9.4, 10.2, 10.7], "r²SCAN+rVV10": [-0.2, 0.32, 9.8, 10.5, 11.0], "optB88-vdW": [-0.16, 0.28, 10.1, 10.8, 11.2], "RPBE": [-0.27, 0.23, 10.7, 11.2, 11.6], "bonds_at_the_saddle": "Co–C 2.37 Å", "log10_prefactor": 13.3}, {"step": "Co(CH2CHCH2)* → Co(CH2CHCH)* + H*", "rev-vdW-DF2": [0.5, 0.69, 6.3, 7.4, 8.2], "r²SCAN+rVV10": [0.53, 0.72, 6.0, 7.2, 8.0], "optB88-vdW": [0.52, 0.75, 5.7, 6.9, 7.8], "RPBE": [0.56, 0.73, 5.9, 7.1, 7.9], "bonds_at_the_saddle": "C–H 1.78 Å", "log10_prefactor": 13.5}, {"step": "Co(CH2CHCH)* → Co* + CH2CHCH*", "rev-vdW-DF2": [0.58, 1.41, -1.7, 0.8, 2.5], "r²SCAN+rVV10": [0.68, 1.61, -3.9, -1.0, 1.0], "optB88-vdW": [0.57, 1.4, -1.7, 0.8, 2.6], "RPBE": [0.54, 1.4, -1.7, 0.8, 2.6], "bonds_at_the_saddle": "Co–C 2.48 Å", "log10_prefactor": 13.1}, {"step": "CH2CHCH* → CH2CHC* + H*", "values": "as above"}, {"step": "CH2CHC* → CHC* + CH2*", "values": "as above"}, {"step": "CO* → CO(g)", "times": "3", "values": "as above"}, {"step": "CH2* → CH* + H*", "rev-vdW-DF2": [0.2, 0.61, 7.7, 8.6, 9.3], "r²SCAN+rVV10": [0.07, 0.6, 7.8, 8.7, 9.4], "optB88-vdW": [0.24, 0.69, 6.8, 7.9, 8.7], "RPBE": [0.38, 0.79, 5.8, 7.1, 8.0], "bonds_at_the_saddle": "C–H 1.73 Å", "log10_prefactor": 14.0}, {"step": "CHC* + H* → C2H2*", "rev-vdW-DF2": [-0.6, 0.18, 10.6, 10.9, 11.1], "r²SCAN+rVV10": [-0.57, 0.17, 10.8, 11.1, 11.3], "optB88-vdW": [-0.53, 0.3, 9.3, 9.9, 10.3], "RPBE": [-0.45, 0.52, 7.1, 8.0, 8.7], "bonds_at_the_saddle": "C–H 1.78 Å", "log10_prefactor": 12.5}, {"step": "2 CH* → C2H2*", "times": "1/2", "rev-vdW-DF2": [-0.08, 1.26, 0.0, 2.3, 3.9], "r²SCAN+rVV10": [0.16, 1.41, -1.7, 0.9, 2.7], "optB88-vdW": [-0.03, 1.32, -0.7, 1.7, 3.4], "RPBE": [-0.23, 1.24, 0.2, 2.4, 4.0], "bonds_at_the_saddle": "C–C 2.10 Å", "log10_prefactor": 13.3}, {"step": "C2H2* → C2H2(g)", "times": "3/2", "rev-vdW-DF2": [2.07, 2.07, -4.1, -0.4, 2.2], "r²SCAN+rVV10": [2.26, 2.26, -6.2, -2.1, 0.7], "optB88-vdW": [1.93, 1.93, -2.7, 0.8, 3.2], "RPBE": [1.34, 1.34, 3.7, 6.0, 7.7], "log10_prefactor": 17.8}, {"step": "2 H* → H2*", "values": "as above"}, {"step": "H2* → H2(g)", "values": "as above"}, {"step": "Co* → Co(s)", "values": "as above"}]}, "by_thermodynamics": {"about": "Each reactant's most favourable overall reaction by itself or with the film, whatever its rate, among the calculated solids and this network's gases, by rev-vdW-DF2's free energy at 300 °C.", "Co(CH2CHCH2)(CO)3": {"reaction": "4 CoSi(s) + Co(CH2CHCH2)(CO)3(g) → 5/2 Co2Si(s) + 3/2 SiO2(s) + 19/4 C(s) + 5/4 CH4(g)", "electronic energy, and free energy at 200, 300 and 400 °C with each gas at 1 bar, in eV": {"rev-vdW-DF2": [-8.73, -8.06, -7.93, -7.79], "r²SCAN+rVV10": [-9.76, -9.09, -8.96, -8.82], "optB88-vdW": [-9.29, -8.63, -8.49, -8.35], "RPBE": [-6.76, -6.1, -5.97, -5.83]}, "agreement": "The functionals agree on the sign at 300 °C, where they differ by up to 2.99 eV, or 38% of its mean size."}, "SiHCl3": {"reaction": "1/4 CoSi(s) + SiHCl3(g) → 1/4 CoSi2(s) + 3/4 SiCl4(g) + 1/2 H2(g)", "electronic energy, and free energy at 200, 300 and 400 °C with each gas at 1 bar, in eV": {"rev-vdW-DF2": [-0.05, -0.13, -0.14], "r²SCAN+rVV10": [-0.06, -0.13, -0.14, -0.16], "optB88-vdW": [-0.03, -0.1, -0.11], "RPBE": [0.04, -0.03, -0.04, -0.05]}}, "H2": "none"}, "decomposition_in_the_gas": {"method": "Single points in Gaussian bases in our DFT code, on PBE0-D3(BJ) structures, for the single steps that a search with the learned potential OrbMol-v2 found likeliest. Saddles have transition-state theory's rates, and bonds that break without one a ceiling, from rejoining at every collision. The rates are for 10 Pa of the vapour in 100 Pa of N2, and are forward ones alone, so less is lost where the products rejoin. Surfaces, chains and routes of several steps aren't counted, and can be far faster. Against 5 measured rates of silanes' and aluminium alkyls' eliminations at high pressure, the rates were off by a mean factor of 18.1 in ωB97M-V, 19.8 in PBE0-D3(BJ) and 86.0 in r²SCAN-D4. As free-energy barriers, in ωB97M-V, 8 differences between them of over 0.2 eV (0.68 on average) were 29% off, and 100% had the right sign. So ωB97M-V missed our pass mark (tenfold, with differences under 50% off and 85% right in sign). No transition metal's rate was checked, nor the slowing at low pressure. These rates aren't in the simulation.", "Co(CH2CHCH2)(CO)3": {"fastest_at_400_°C": "Co(CH2CHCH2)(CO)3 → Co(CH2CHCH2)(CO)2 + CO", "log10 of a ceiling on the calculated channels' forward rate per second at 200, 300 and 400 °C": {"ωB97M-V": [5.6, 6.3, 6.6], "PBE0-D3(BJ)": [4.8, 5.8, 6.3], "r²SCAN-D4": [3.1, 4.9, 5.8], "ωB97M(2)": [0.8, 3.6, 5.1], "CCSD(T)": [4.6, 5.7, 6.3]}}, "SiHCl3": {"fastest_at_400_°C": "SiHCl3 → SiCl2 + HCl", "log10 of the calculated channels' forward rate per second at 200, 300 and 400 °C": {"ωB97M-V": [-18.0, -12.5, -8.6], "PBE0-D3(BJ)": [-16.2, -11.0, -7.4], "r²SCAN-D4": [-15.6, -10.5, -7.0], "ωB97M(2)": [-18.8, -13.1, -9.2], "CCSD(T)": [-18.4, -12.8, -8.9]}}, "H2": {"fastest_at_400_°C": "H2 → 2 H", "log10 of a ceiling on the calculated channels' forward rate per second at 200, 300 and 400 °C": {"ωB97M-V": [-39.8, -31.6, -25.8], "PBE0-D3(BJ)": [-38.0, -30.1, -24.5], "r²SCAN-D4": [-39.4, -31.3, -25.6], "ωB97M(2)": [-39.8, -31.6, -25.8], "CCSD(T)": [-40.2, -31.9, -26.1]}}}}, "simulated_growth": {"about": "Simulated every 25 °C. Growth is the metal's atoms a nm² in the last cycle, and counts from 0.15. It's unlimited, as in chemical vapour deposition, if it's over 30 or if a dose of the precursor by itself still deposits over a quarter as much after 200 to 1,900 s of it, on the shared steps, which lack any traps or routes that this cycle's add. That deposit may then still be changing, by tenfold or more. What one reactant deposits otherwise is named at about that share, and etching is a net loss of the metal. Such rates assume an endless supply of gas. Self-limited growth needn't be saturated, since the cycle may clear the residues that stop a reactant by itself. A window is where growth is self-limited, the metal's share of the deposit is within 9 at.% of the film's, the precursor doesn't go on depositing with its residues, and no foreign solid is named. One is named only if it's favoured at the end of every dose (in unlimited growth, of the precursor's), among the elements and the incomplete set of compounds, nearly all binary, that were calculated. The face also has to hold over one atom a nm² of each of its foreign elements, even if only in whole ligands, so a solid may be favoured within a window too. Of several, the one that gains most for each of its atoms is named, though another may be more stable. All four functionals put every checked deposition from a halide, a carbonyl or RuO4 too far uphill, by about half of its enthalpy's mean size, so a lack of growth, or etching, may be false even where they agree.", "doubt": "At 300 °C in RPBE the deposit's ratio of Si to Co is over an eighth off 1, so some or all of it is another silicide or the metal, though it counts as CoSi. Any metal from the precursor by itself grows at this compound face's rates, though it would soon cover the face, so such growth may be false. The precursor's carbon has no sink in the model's main runs, so any that stays shuts the face, and limits the growth by assumption. A lack of deposition by the precursor alone, or a window's upper end, is therefore no sign that it's stable. In the other limit, if its carbon can also become graphite with no barrier, which may be too easy, the precursor alone first goes on depositing at 200 °C in rev-vdW-DF2. Only bare C atoms and chains become graphite, so any other fragments can jam the face, and delay that by over 100 K. In rev-vdW-DF2 at 275 to 325 °C a dose converts or removes nearly all of the main solid in the one layer within reach, so with a deeper reach it might go on. Whether rev-vdW-DF2 has a window rests on which adsorbates are assumed to crowd each other.", "rev-vdW-DF2": {"°C": [100, 150, 200, 250, 300, 350], "Co in a cycle": [0.19, 1.8, 6.9, 7.4, 9.6, 8.7, 6.0], "Si in a cycle": [0.18, 1.1, 6.9, 7.4, 9.6, 2.4, 0.58], "Co from the precursor alone, with no sink for its carbon": [0.006, 0.012, 0.075, 1.3, 2.5, 3.5], "Co from the precursor alone, if its residues can form solids, and its carbon graphite, with no barrier": [0.006, 0.014, 12, 79, 520, 2600], "C left in broken ligands by its first dose": [0.48, 4.7, 12, 12, 13, 14, 14], "at_75_°C_where_the_cycles_give_no_growth": {"left_on_each_nm2": {"CO*": 5.0, "Cl*": 2.0, "SiCl3*": 1.9, "Si*": 0.14}, "most_limiting_step": "CO* → CO(g), in the dose and purge of Co(CH2CHCH2)(CO)3. Its barrier on the bare face is 2.08 eV. Made ten times faster both ways, it raises the growth a few cycles later from 0.057 to 0.14, the most of 21 tried that pile up no residue. Over the last 20 of 200 more cycles the mean growth is 0.15 with that haste, and 0.057 without."}}, "r²SCAN+rVV10": {"outcomes": {"50 °C": "no growth of CoSi, with solid SiO2 favoured", "75 to 100 °C": "no growth of CoSi, with solid C favoured", "125 to 200 °C": "self-limited growth, off the film's composition, with solid SiO2 favoured", "225 °C": "self-limited growth, off the film's composition", "250 to 275 °C": "self-limited growth; a dose converts or removes nearly all of the main solid within reach, so the amounts may depend on that assumed depth", "300 to 575 °C": "self-limited growth", "600 °C": "etching; the precursor by itself deposits more if its residues can form Co3C (which is unstable to its elements at 300 °C, and so stands for an impure film)", "625 to 650 °C": "etching; a dose converts or removes nearly all of the main solid within reach, so the amounts may depend on that assumed depth; the precursor by itself deposits more if its residues can form Co3C (which is unstable to its elements at 300 °C, and so stands for an impure film)"}, "°C": [100, 150, 200, 250, 300, 350], "Co in a cycle": [0.11, 6.1], "Si in a cycle": [0.045, 6.1], "Co from the precursor alone, with no sink for its carbon": [0.0065, 0, 0, 0.024, 0.19], "Co from the precursor alone, if its residues can form solids, and its carbon graphite, with no barrier": [0.0065, 0], "still_changing_in_the_last_cycle": "175 °C", "C left in broken ligands by its first dose": [0.53, 2.6, 13, 13, 13, 14], "at_100_°C_where_the_cycles_give_no_growth": {"most_limiting_step": "Co(CH2CHCH2)(CO)3* → Co(CH2CHCH2)(CO)2* + CO*, in the dose and purge of Co(CH2CHCH2)(CO)3. Its barrier on the bare face is 0.41 eV. Made ten times faster both ways, it raises the growth a few cycles later from 0.11 to 0.21, the most of 23 tried that pile up no residue. Over the last 20 of 200 more cycles the mean growth is 0.21 with that haste, and 0.11 without."}}, "optB88-vdW": {"outcomes": {"50 °C": "no growth of CoSi, with solid C favoured", "75 °C": "self-limited growth, off the film's composition, with solid C favoured", "100 to 150 °C": "self-limited growth, off the film's composition, with solid SiO2 favoured", "175 to 225 °C": "self-limited growth, off the film's composition", "250 to 550 °C": "unlimited growth, off the film's composition, with solid C favoured", "575 to 650 °C": "unlimited growth, off the film's composition, with solid C favoured; the precursor by itself deposits more if its residues can form Co3C (which is unstable to its elements at 300 °C, and so stands for an impure film)"}, "°C": [100, 150, 200, 250, 300, 350], "Co in a cycle": [0.56, 3.4, 5.3, 30, 180, 740], "Si in a cycle": [0.0067, 0.11, 0.95, 2.1, 2.1, 0, 0], "Co from the precursor alone, with no sink for its carbon": [0.0053, 0.26, 3.1, 27, 180, 740], "Co from the precursor alone, if its residues can form solids, and its carbon graphite, with no barrier": [0.0053, 0.03, 0.32, 5.9, 38, 290, 1700], "C left in broken ligands by its first dose": [0.71, 8.1, 10, 10, 10, 10], "at_50_°C_where_the_cycles_give_no_growth": {"left_on_each_nm2": {"CO*": 5.1, "Cl*": 5.1}, "most_limiting_step": "Co(CH2CHCH2)(CO)3* → Co(CH2CHCH2)(CO)2* + CO*, in the dose and purge of Co(CH2CHCH2)(CO)3. Its barrier on the bare face is 0.27 eV. Made ten times faster both ways, it raises the growth a few cycles later from 0.054 to 0.18, the most of 21 tried that pile up no residue. Over the last 20 of 200 more cycles the mean growth is 0.2 with that haste, and 0.059 without."}}, "RPBE": {"outcomes": {"50 °C": "no growth of CoSi, with solid SiO2 favoured", "75 to 100 °C": "no growth of CoSi, with solid C favoured", "125 °C": "no growth of CoSi", "150 °C": "no growth of CoSi, with solid SiO2 favoured", "175 °C": "no growth of CoSi", "200 to 225 °C": "self-limited growth", "250 °C": "unlimited growth, with solid C favoured", "275 to 300 °C": "unlimited growth", "325 °C": "no growth of CoSi", "350 °C": "etching; the precursor by itself deposits more if its residues can form Co3C (which is unstable to its elements at 300 °C, and so stands for an impure film)", "375 to 450 °C": "etching", "475 to 650 °C": "etching; a dose converts or removes nearly all of the main solid within reach, so the amounts may depend on that assumed depth"}, "°C": [100, 150, 200, 250, 300, 350], "Co in a cycle": [0.0063, 0.022, 0.27, 0.32, 0.25, -0.5, -2.1], "Si in a cycle": [0.0063, 0.022, 0.26, 0.3, 0.21, -0.5, -2.1], "Co from the precursor alone, with no sink for its carbon": [0.0075, 0.012, 0.018, 0.13, 0.041], "the same if its residues can form solids": [0.0075, 0.012, 0.018, 0.13, 0.18, 0.073], "Co from the precursor alone, if its residues can form solids, and its carbon graphite, with no barrier": [0.0076, 0.01, 0.021, 0.29, 0.34, 0.33, 0.3], "still_changing_in_the_last_cycle": "75 °C", "C left in broken ligands by its first dose": [0.94, 1.0, 0.86, 0.56, 0.51, 0.53], "at_175_°C_where_the_cycles_give_no_growth": {"left_on_each_nm2": {"CO*": 3.0, "Cl*": 0.093}, "most_limiting_step": "CO* → CO(g), in the dose and purge of SiHCl3. Its barrier on the bare face is 1.72 eV. Made ten times faster both ways, it raises the growth a few cycles later from 0.1 to 0.29, the most of 32 tried that pile up no residue. Over the last 20 of 200 more cycles the mean growth is 0.29 with that haste, and 0.1 without."}}, "rev-vdW-DF2, if every adsorbate crowds every other": {"50 to 75 °C": "no growth of CoSi, with solid C favoured", "100 °C": "self-limited growth, off the film's composition, with solid C favoured", "125 °C": "no growth of CoSi", "150 °C": "self-limited growth, off the film's composition", "175 to 575 °C": "unlimited growth, off the film's composition, with solid C favoured", "600 to 650 °C": "unlimited growth, off the film's composition, with solid C favoured; the precursor by itself deposits more if its residues can form Co3C (which is unstable to its elements at 300 °C, and so stands for an impure film)"}, "rev-vdW-DF2, if a metal atom can join or leave the film with one halogen, as at a kink": {"50 to 75 °C": "no growth of CoSi, with solid C favoured", "100 to 125 °C": "self-limited growth, with solid SiO2 favoured", "150 to 325 °C": "self-limited growth, off the film's composition", "350 to 425 °C": "unlimited growth, off the film's composition, with solid C favoured", "450 °C": "etching; the precursor by itself deposits more if its residues can form Co3C (which is unstable to its elements at 300 °C, and so stands for an impure film)", "475 to 650 °C": "etching; a dose converts or removes nearly all of the main solid within reach, so the amounts may depend on that assumed depth; the precursor by itself deposits more if its residues can form Co3C (which is unstable to its elements at 300 °C, and so stands for an impure film)"}}, "one_simulated_cycle": {"about": "Cycle 28 of rev-vdW-DF2's simulation at 275 °C, on each nm². Only the largest amounts are given.", "doses": [{"dose": "Co(CH2CHCH2)(CO)3", "gases_given_off_less_taken_up": {"CO(g)": 26, "H2(g)": 12, "Co(CH2CHCH2)(CO)3(g)": -8.6, "C2H2(g)": 3.2, "C2H4(g)": 1.9, "CH3CHCH2(g)": 0.95}, "left_after_its_purge": {"C2*": 6.3}, "change_in_solids": {"Co2Si(s)": 7.7, "CoSi(s)": -7.5, "Co(s)": 0.75}}, {"dose": "SiHCl3", "gases_given_off_less_taken_up": {"SiHCl3(g)": -110, "SiCl2(g)": 50, "SiCl4(g)": 47, "H2(g)": 40, "HCl(g)": 23, "C2H2(g)": 0.95}, "left_after_its_purge": {"C2*": 5.3, "Cl*": 3.5, "SiCl3*": 0.71, "CoCl2*": 0.36}, "change_in_solids": {"CoSi(s)": 16, "Co2Si(s)": -7.7, "Co(s)": -0.75}}, {"dose": "H2", "gases_given_off_less_taken_up": {"H2(g)": -14, "HCl(g)": 5.8, "C2H4(g)": 5.2, "SiHCl3(g)": 0.19, "C2H6(g)": 0.097, "CH4(g)": 0.092, "CH3CHCH2(g)": 0.0051}, "left_after_its_purge": {"Si*": 0.16}, "change_in_solids": {"CoSi(s)": 0.35}}]}, "simulated_window_up_to_400_°C": {"rev-vdW-DF2": "200 to 325 °C", "r²SCAN+rVV10": "250 to 400 °C", "optB88-vdW": "none", "RPBE": "200 to 225 °C", "agreement": "The functionals disagree on whether there is one.", "rev-vdW-DF2, if every adsorbate crowds every other": "none", "rev-vdW-DF2, if a metal atom can join or leave the film with one halogen, as at a kink": "none", "what the precursor's own deposition leaves of each window if its carbon can also become graphite with no barrier": {"rev-vdW-DF2": "200 °C", "r²SCAN+rVV10": "none", "RPBE": "200 to 225 °C"}, "caveat": "Within rev-vdW-DF2's window, a long dose of the precursor by itself favours solid C. It might go on decomposing on that solid, which the model can't show, so a real window may end far lower.", "solids_within_a_cycle": "At 275 °C rev-vdW-DF2 favours solid C after Co(CH2CHCH2)(CO)3, by 1.00 eV an atom; and C after SiHCl3, by 1.07 eV an atom. The model keeps such atoms on top, for another dose to remove, so a real film may be less pure, or that solid.", "self-limited growth, without the window's other conditions": {"rev-vdW-DF2": "100 to 325 °C", "r²SCAN+rVV10": "125 to 400 °C", "optB88-vdW": "75 to 225 °C", "RPBE": "200 to 225 °C"}}}